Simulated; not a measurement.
{"formula": "K2CdTl3", "space_group": "Cm", "property": "orbital make-up of the electronic states", "method": {"name": "r²SCAN, with Löwdin's projections of the states", "program": "our DFT code", "known_error": "In our tests on 61 crystals, our DFT code and VASP agreed within 0.05 eV on a centre and 1 point on a share nine times in ten, but another choice of orbitals often changes a share by 10 to 60% of itself, and typically moves a centre by 0.1 eV, or by 0.3 for an early metal's d and 0.7 for a metal's p."}, "notes": ["Our DFT code projects the states on free atoms' orbitals, made orthogonal by Löwdin's method, and our own script averages over energy, so counts and shares are approximate.", "A shell's centre is the mean energy of the middle 80% of its filled states, over all its element's atoms, and its marks are the means around their 10% and 90% points. Its count includes its share of the bonds, so a formally empty shell has one too.", "In our tests against measurement (in arXiv:1505.05245 and arXiv:2007.11150), r²SCAN put the d states of Zn and Cd 1.6 to 3.2 eV too high.", "Energies are from the Fermi level, and states are counted down to −17 eV. A shell may have gaps between its marks, so its centre is a mean and needn't be a level. Weight in a distant band can pull a mark far out, and the centre too.", "Densities of states are of both spins, and are converged to about 5%, except beside narrow peaks and in dips. Those at the Fermi level are averaged over about 0.1 eV, so beside a steep edge they take in its tail.", "The empty d shell of K isn't projected on, though those of Ca, Sr and Ba are. So the other atoms' figures take in part of that weight, and can read up to about a fifth higher than they would beside one of those three.", "The rest of the states lies in shells that aren't named, such as most elements' outer s, or in no orbital, as between the atoms. Most metals' empty p shells aren't projected on, so their neighbours' counts and shares take in part of that weight.", "These states are calculated without spin–orbit coupling, which would split Tl 6p."], "structure": {"cell": {"a": 12.237, "b": 5.226, "c": 8.591, "beta": 132.86}, "sites": [["K", "2a", 0, 0, 0], ["K", "2a", 0.125, 0, 0.6216], ["Cd", "2a", 0.403, 0, 0.5835], ["Tl", "2a", 0.3987, 0, 0.2142], ["Tl", "2a", 0.715, 0, 0.0277], ["Tl", "2a", 0.732, 0, 0.4084]], "relaxed_in": "r²SCAN", "starting_structure": "a calculated one from the Alexandria database"}, "values": {"filled_shells": {"K 3p": {"electrons_per_atom": 6.0, "centre_eV": -15.3, "lower_mark_eV": -15.4, "upper_mark_eV": -15.2}, "Cd 4d": {"electrons_per_atom": 10.0, "centre_eV": -9.14, "lower_mark_eV": -9.2, "upper_mark_eV": -9.1}, "Tl 6s": {"electrons_per_atom": 1.6, "centre_eV": -6.38, "lower_mark_eV": -8.4, "upper_mark_eV": -3.3}, "Tl 6p": {"electrons_per_atom": 2.2, "centre_eV": -1.93, "lower_mark_eV": -6.8, "upper_mark_eV": -0.3}}, "states_at_the_fermi_level_per_eV_per_atom": 0.36, "mean_states_per_eV_per_atom_in_ranges_from_the_fermi_level": {"−1.5 to 0 eV": 0.49, "−0.3 to 0 eV": 0.39, "0 to 0.3 eV": 0.44, "0 to 1.5 eV": 0.41}, "shares_at_the_fermi_level_percent": {"Tl 6p": 85, "Tl 6s": 3, "the rest": 12}, "states_at_the_fermi_level_per_eV_per_atom_of_its_element": {"Cd 4d": 0.007, "Tl 6s": 0.019, "Tl 6p": 0.61}}, "ground_state": {"method": "r²SCAN", "program": "our DFT code", "energy_above_hull_meV_per_atom": 7, "magnetic_order": "none"}, "notes_on_the_results": {"notes": ["Within 1.5 eV of the Fermi level the density of states, per eV and atom and averaged over about 0.1 eV, is highest (0.67) at −0.75 eV. It stays above half of that from −1.48 to +0.83 eV. Within 1.5 eV of the Fermi level it is lowest (0.26) at +1.05 eV."]}, "run_times": {"this_property": ["Our DFT code, r²SCAN single point with density of states (6 atoms, 8×8×8 k-mesh, 15×15×15 k-mesh for the density of states): 1.8 min on 16 vCPUs (Intel Xeon)."]}}